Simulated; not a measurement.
{"formula": "SrCdAsH", "space_group": "P6_3mc", "property": "effective masses", "method": {"name": "r²SCAN without spin–orbit coupling or phonons, as the bare bands' conductivity masses, averaged over each edge's carriers at 300 K", "program": "The DFT code and BoltzTraP2 26.3.1", "known_error": "In our tests against HSE06 with spin–orbit coupling, r²SCAN's mean masses were 8% off for the electrons of 12 semiconductors and 13% off for the holes of nine, which were mostly too light."}, "notes": ["A carrier's mass is the harmonic mean over directions.", "The distance to the next band is the least at one k-point, among the states within 0.1 eV of the edge.", "Coordinates of k are in the reciprocal axes of the conventional cell.", "The remaining notes are on the crystal's structure and ground state.", "The gap in r²SCAN is typically 20 to 30% too narrow, by our tests."], "values": {"electron_mass_mₑ": 0.18, "electron_masses_by_direction_mₑ": {"in the ab plane": 0.14, "along c": 0.49}, "electron_density_of_states_mass_mₑ": 0.22, "effective_density_of_conduction_states_at_300_K_per_cm3": 2.5e+18, "conduction_bottom_at": "Γ", "distance_to_the_next_conduction_band_eV": 0.73, "hole_mass_mₑ": 0.7, "hole_masses_by_direction_mₑ": {"in the ab plane": 0.59, "along c": 1.1}, "hole_density_of_states_mass_mₑ": 1.2, "effective_density_of_valence_states_at_300_K_per_cm3": 3.2e+19, "valence_top_at": "near k = (0.02, 0.02, 0)", "distance_to_the_next_valence_band_eV": 0.0}, "structure": {"cell": {"a": 4.447, "c": 10.368}, "sites": [["Sr", "2b", "1/3", "2/3", 0], ["Cd", "2a", 0, 0, 0.2443], ["As", "2b", "1/3", "2/3", 0.321], ["H", "2a", 0, 0, 0.0629]], "relaxed_in": "r²SCAN", "starting_structure": "a calculated one from the Alexandria database"}, "ground_state": {"method": "r²SCAN", "program": "dft", "energy_above_hull_meV_per_atom": 0, "magnetic_order": "none"}, "run_times": {"this_property": ["r²SCAN single point with band energies, 5 runs (8 atoms, 75 k-points): from 5 s (bands at 1 k-point) to 19 s (bands at 104 k-points) on 4 vCPUs (AMD EPYC), summing to 61 s.", "r²SCAN single point with band energies, 2 runs (8 atoms, 75 k-points, bands at 320 k-points): 19 to 22 s each on 16 vCPUs (Intel Xeon).", "BoltzTraP2, band interpolation and Boltzmann transport (8 atoms, 6 bands, 261 irreducible k-points): 14 s on 4 vCPUs (Intel Xeon).", "Together these used 16 vCPU-minutes."]}}